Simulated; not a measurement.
{"material": "amorphous GaInO₃ on SiGe₃", "family": "amorphous insulators on silicon, germanium and other cubic channels", "design": {"channel": "SiGe3", "host": "Ga", "guest": "In", "share": 0.5, "nitrogen": 0}, "what": "one periodic stack of amorphous GaInO₃ and SiGe₃(001), with two interfaces", "formula": "Ga29In29Ge64O103Si24", "method": "A stack is periodic, with two abrupt interfaces on SiGe₃(001), and has no native oxide, interlayer, hydrogen or fixed charge. The insulator has just enough extra anions to take the electrons of the faces' cut bonds. The channel is an unstrained, ordered cell of eight atoms, and not a random alloy. The insulator was melted and quenched between the faces by the learned potential PET-MAD, with every mass set to 25 u, under restraints that keep the channel whole, its back bonds free of anions, the anions apart and the film unpolarised. Then r²SCAN relaxed it for up to about eight steps at one k-point, with the channel's inner planes held, and lined up the two sides by the potentials at their atoms. The insulator's edges are medians over 6 cells of the glass alone, which PET-MAD quenched and r²SCAN relaxed. They are from PBE0 with 1/ε∞ of exact exchange, in one snapshot of PET-MAD's zero-point and 300 K vibrations. The channel's edges are HSE06's at r²SCAN's lattice, with the valence edge raised as spin–orbit coupling raises r²SCAN's. The code is our DFT code, but for the channel's lattice and spin–orbit shift and the glass's ε∞, which are VASP's.", "check_against_measurements": {"summary": "This method failed its check, against internal photoemission from one group on 12 channels and photoemission from seven groups on silicon. Between channels, a change in the insulator's conduction edge over the channel's valence edge was 0.68 eV off (root mean square), where 0.5 was allowed and predicting no change gives 0.70. A change of insulator was 0.69 eV off for electrons, against 0.64, and 0.87 for holes, against 0.92. Without silica, both were about twice as far off as predicting no change. Against internal photoemission, the conduction edges of insulators other than silica lay 0.5 eV too low on silicon, on average, and 0.5 eV too high on germanium. Barriers for holes were 0.7 eV too high on average, and Al₂O₃'s and HfO₂'s on silicon 0.9 to 2.3 eV too high. Nine of the alloy channels weren't compared, SiGe among them. The channel's gap, which the barrier for electrons subtracts, is unchecked, as are the density, the permittivity and the bonds.", "properties": {}}, "caveats": ["The potential feels no long-range field, and it sets where the ions near the interface end up, and so the interface's dipole. Melting eight pairs again in r²SCAN moved their mean barriers by up to 0.7 eV, and the standard errors leave that out.", "A stack has a gap if r²SCAN gives it over 0.3 eV at its one k-point. The others are averaged in, and the mean is unsound if they are the majority.", "By our own rule, a cell is partly crystallised if its cations' strongest Bragg peak is over half a perfect crystal's. Glassy ones have 0.15 to 0.4 of it, and some lie between.", "The hybrid's gaps of these glasses can miss those of real films by about 2 eV either way. Silica's is 9.9 eV against a measured 8.9 (Afanas'ev and Stesmans, 2000)."], "this_stack": {"electron_barrier_ev": null, "hole_barrier_ev": null, "r2scan_gap_at_one_k_point_ev": 0.11}, "mean_of_all_stacks": {"electron_barrier_ev": null, "hole_barrier_ev": null, "percent_with_a_gap": 10.0}, "partly_crystallised": false, "strongest_bragg_peak_of_the_cations": 0.172, "mean_atom_of_the_channel_faces": {"bonds_to_insulator_anions": 2.062, "bonds_to_insulator_cations": 0.0, "bonds_along_the_face": 0.0, "share_with_under_four_bonds": 0.062}, "largest_force_left_ev_angstrom": 0.045, "quench_ps": 14.1, "structure_from_learned_potential": {"lattice_angstrom": [[11.229, 0.0, 0.0], [0.0, 11.229, 0.0], [0.0, 0.0, 33.324]], "sites_fractional": [["Ge", 0.9973, 0.9823, 0.4187], ["Ge", 0.2878, 0.2846, 0.4232], ["Ge", 0.001, 0.4786, 0.4159], ["Ge", 0.2884, 0.7846, 0.4234], ["Ge", 0.4986, 0.9944, 0.4161], ["Ge", 0.7909, 0.2681, 0.4246], ["Ge", 0.5091, 0.4971, 0.4184], ["Ge", 0.7692, 0.7787, 0.4197], ["Ge", 0.3766, 0.1321, 0.3786], ["Ge", 0.3779, 0.6277, 0.3802], ["Ge", 0.8833, 0.1253, 0.3786], ["Ge", 0.8766, 0.6244, 0.3804], ["Si", 0.1397, 0.3726, 0.3762], ["Si", 0.1409, 0.878, 0.3785], ["Si", 0.6417, 0.373, 0.3804], ["Si", 0.6336, 0.882, 0.3753], ["Si", 0.253, 0.006, 0.3372], ["Si", 0.2535, 0.5047, 0.3373], ["Si", 0.7552, 0.0059, 0.3365], ["Si", 0.7526, 0.5017, 0.3381], ["Ge", 0.0082, 0.2507, 0.3368], ["Ge", 0.0065, 0.7522, 0.339], ["Ge", 0.5088, 0.2546, 0.3383], ["Ge", 0.5046, 0.7523, 0.3375], ["Ge", 0.1264, 0.1236, 0.2948], ["Ge", 0.3736, 0.3764, 0.2948], ["Ge", 0.1264, 0.6236, 0.2948], ["Ge", 0.3736, 0.8764, 0.2948], ["Ge", 0.6264, 0.1236, 0.2948], ["Ge", 0.8736, 0.3764, 0.2948], ["Ge", 0.6264, 0.6236, 0.2948], ["Ge", 0.8736, 0.8764, 0.2948], ["Ge", 0.0014, 0.9986, 0.2518], ["Ge", 0.2486, 0.2514, 0.2518], ["Ge", 0.0014, 0.4986, 0.2518], ["Ge", 0.2486, 0.7514, 0.2518], ["Ge", 0.5014, 0.9986, 0.2518], ["Ge", 0.7486, 0.2514, 0.2518], ["Ge", 0.5014, 0.4986, 0.2518], ["Ge", 0.7486, 0.7514, 0.2518], ["Ge", 0.3736, 0.1236, 0.2097], ["Ge", 0.3736, 0.6236, 0.2097], ["Ge", 0.8736, 0.1236, 0.2097], ["Ge", 0.8736, 0.6236, 0.2097], ["Si", 0.1264, 0.3764, 0.2097], ["Si", 0.1264, 0.8764, 0.2097], ["Si", 0.6264, 0.3764, 0.2097], ["Si", 0.6264, 0.8764, 0.2097], ["Si", 0.2486, 0.9986, 0.1685], ["Si", 0.2486, 0.4986, 0.1685], ["Si", 0.7486, 0.9986, 0.1685], ["Si", 0.7486, 0.4986, 0.1685], ["Ge", 0.0014, 0.2514, 0.1685], ["Ge", 0.0014, 0.7514, 0.1685], ["Ge", 0.5014, 0.2514, 0.1685], ["Ge", 0.5014, 0.7514, 0.1685], ["Ge", 0.1264, 0.1236, 0.1264], ["Ge", 0.3736, 0.3764, 0.1264], ["Ge", 0.1264, 0.6236, 0.1264], ["Ge", 0.3736, 0.8764, 0.1264], ["Ge", 0.6264, 0.1236, 0.1264], ["Ge", 0.8736, 0.3764, 0.1264], ["Ge", 0.6264, 0.6236, 0.1264], ["Ge", 0.8736, 0.8764, 0.1264], ["Ge", 0.9971, 0.0032, 0.0817], ["Ge", 0.2375, 0.2583, 0.0815], ["Ge", 0.9978, 0.4987, 0.0803], ["Ge", 0.2502, 0.7482, 0.0829], ["Ge", 0.4997, 0.0028, 0.0841], ["Ge", 0.7448, 0.2531, 0.0833], ["Ge", 0.4986, 0.5056, 0.0809], ["Ge", 0.7454, 0.7537, 0.0803], ["Ge", 0.3678, 0.1262, 0.0437], ["Ge", 0.3623, 0.6205, 0.0355], ["Ge", 0.861, 0.1235, 0.0393], ["Ge", 0.8675, 0.6205, 0.0366], ["Si", 0.1152, 0.3766, 0.0338], ["Si", 0.128, 0.8771, 0.0436], ["Si", 0.6434, 0.3957, 0.0411], ["Si", 0.6183, 0.8857, 0.0398], ["Si", 0.2583, 0.9894, 0.0034], ["Si", 0.2482, 0.4841, 0.9904], ["Si", 0.7337, 0.009, 0.9958], ["Si", 0.7705, 0.5083, 0.9808], ["Ge", 0.9589, 0.2634, 0.9906], ["Ge", 0.0296, 0.7328, 1.0], ["Ge", 0.4755, 0.2918, 0.0142], ["Ge", 0.4656, 0.7853, 0.9985], ["O", 0.7445, 0.6877, 0.5396], ["O", 0.7236, 0.1397, 0.8808], ["O", 0.6953, 0.3094, 0.697], ["Ga", 0.1327, 0.6165, 0.5912], ["O", 0.2364, 0.7636, 0.4725], ["Ga", 0.4433, 0.594, 0.5563], ["O", 0.9403, 0.3186, 0.75], ["O", 0.5753, 0.0669, 0.4534], ["O", 0.3548, 0.897, 0.9847], ["Ga", 0.6742, 0.7711, 0.6684], ["In", 0.7134, 0.4957, 0.7105], ["O", 0.2944, 0.3339, 0.8628], ["O", 0.2488, 0.602, 0.8725], ["Ga", 0.6235, 0.6538, 0.5011], ["O", 0.947, 0.9482, 0.5335], ["Ga", 0.7353, 0.1901, 0.7344], ["O", 0.3738, 0.6055, 0.7967], ["O", 0.6079, 0.6246, 0.6832], ["O", 0.4834, 0.7336, 0.5238], ["O", 0.8028, 0.4405, 0.5616], ["O", 0.7381, 0.1124, 0.5411], ["O", 0.6613, 0.12, 0.9747], ["O", 0.3339, 0.7539, 0.6663], ["In", 0.336, 0.0732, 0.5834], ["O", 0.2312, 0.9956, 0.6356], ["O", 0.7957, 0.4848, 0.6485], ["O", 0.404, 0.8852, 0.4379], ["O", 0.2684, 0.7771, 0.7423], ["In", 0.7304, 0.5953, 0.5939], ["Ga", 0.5797, 0.433, 0.9156], ["In", 0.3425, 0.39, 0.7174], ["O", 0.0983, 0.3463, 0.6123], ["O", 0.6693, 0.8409, 0.8941], ["In", 0.1723, 0.6025, 0.4984], ["O", 0.4494, 0.2793, 0.7511], ["Ga", 0.0212, 0.4665, 0.7468], ["Ga", 0.6531, 0.1118, 0.8294], ["O", 0.7213, 0.768, 0.4702], ["O", 0.1799, 0.8489, 0.8966], ["O", 0.5433, 0.866, 0.674], ["O", 0.5144, 0.7633, 0.9494], ["O", 0.2946, 0.5717, 0.6005], ["In", 0.9622, 0.8002, 0.6281], ["O", 0.6174, 0.071, 0.7346], ["O", 0.0502, 0.4424, 0.6881], ["In", 0.3787, 0.3354, 0.5085], ["O", 0.8668, 0.3937, 0.9683], ["O", 0.7962, 0.9254, 0.9639], ["O", 0.5206, 0.2757, 0.9149], ["O", 0.8632, 0.1004, 0.7184], ["O", 0.3183, 0.9618, 0.8003], ["In", 0.6241, 0.1068, 0.5898], ["In", 0.9755, 0.6177, 0.8262], ["O", 0.5294, 0.7827, 0.75], ["In", 0.8283, 0.7859, 0.9244], ["Ga", 0.1962, 0.8991, 0.769], ["O", 0.5485, 0.419, 0.834], ["In", 0.8886, 0.3165, 0.8112], ["Ga", 0.0357, 0.2997, 0.6604], ["O", 0.7717, 0.1933, 0.4706], ["O", 0.0661, 0.6379, 0.7688], ["O", 0.204, 0.4542, 0.7533], ["O", 0.3818, 0.0016, 0.7162], ["Ga", 0.7498, 0.3234, 0.6425], ["O", 0.1121, 0.5338, 0.4465], ["O", 0.1452, 0.6322, 0.9803], ["O", 0.8982, 0.3782, 0.4392], ["O", 0.9166, 0.3041, 0.8731], ["Ga", 0.6129, 0.1408, 0.9238], ["O", 0.3736, 0.4088, 0.6581], ["Ga", 0.6206, 0.1264, 0.5013], ["Ga", 0.2466, 0.6221, 0.7591], ["O", 0.8929, 0.8709, 0.4358], ["In", 0.9805, 0.3861, 0.5625], ["In", 0.9347, 0.7515, 0.734], ["O", 0.5912, 0.5811, 0.4519], ["O", 0.1867, 0.0652, 0.9706], ["O", 0.4964, 0.0378, 0.9074], ["In", 0.8876, 0.4607, 0.9063], ["In", 0.3844, 0.1069, 0.7696], ["O", 0.8556, 0.8387, 0.7812], ["In", 0.9474, 0.942, 0.8261], ["O", 0.0439, 0.4351, 0.8096], ["O", 0.7042, 0.0639, 0.6451], ["O", 0.516, 0.0308, 0.5394], ["Ga", 0.8559, 0.0765, 0.6636], ["O", 0.9546, 0.0141, 0.8854], ["In", 0.1383, 0.6797, 0.9171], ["In", 0.8664, 0.7952, 0.5122], ["O", 0.3688, 0.3862, 0.9919], ["O", 0.4549, 0.5271, 0.9012], ["O", 0.5801, 0.5128, 0.5336], ["In", 0.1226, 0.9045, 0.5084], ["Ga", 0.5569, 0.3388, 0.7882], ["O", 0.2122, 0.1988, 0.7736], ["Ga", 0.6765, 0.5211, 0.8343], ["Ga", 0.7071, 0.8066, 0.8422], ["Ga", 0.2772, 0.8388, 0.6238], ["O", 0.8196, 0.6061, 0.9473], ["O", 0.9798, 0.5987, 0.6124], ["O", 0.6471, 0.2978, 0.6005], ["O", 0.3387, 0.5169, 0.5195], ["Ga", 0.6559, 0.3719, 0.549], ["O", 0.3869, 0.5742, 0.7207], ["O", 0.109, 0.182, 0.689], ["O", 0.1027, 0.9736, 0.73], ["O", 0.2172, 0.4603, 0.9427], ["O", 0.638, 0.4673, 0.9666], ["O", 0.7779, 0.7542, 0.6248], ["O", 0.4064, 0.3888, 0.44], ["Ga", 0.303, 0.4638, 0.897], ["O", 0.2417, 0.0683, 0.8757], ["O", 0.3989, 0.8807, 0.5909], ["O", 0.1069, 0.515, 0.5487], ["O", 0.5365, 0.6043, 0.6032], ["O", 0.7127, 0.4751, 0.8867], ["O", 0.3291, 0.2563, 0.5648], ["O", 0.2595, 0.2431, 0.4722], ["O", 0.89, 0.2344, 0.643], ["In", 0.2779, 0.3815, 0.6055], ["O", 0.4692, 0.1208, 0.6246], ["Ga", 0.502, 0.6235, 0.7605], ["Ga", 0.8878, 0.1596, 0.8965], ["O", 0.1156, 0.8666, 0.8165], ["Ga", 0.4287, 0.8857, 0.5363], ["O", 0.0173, 0.2446, 0.5297], ["O", 0.6125, 0.6751, 0.8278], ["O", 0.137, 0.7807, 0.5995], ["Ga", 0.4083, 0.833, 0.7113], ["O", 0.28, 0.9703, 0.5303], ["O", 0.781, 0.8297, 0.7052], ["In", 0.0342, 0.1488, 0.75], ["O", 0.0055, 0.5836, 0.8862], ["O", 0.6781, 0.9545, 0.8151], ["O", 0.8253, 0.5047, 0.813], ["O", 0.0028, 0.7927, 0.9497], ["O", 0.413, 0.8341, 0.8666], ["O", 0.7048, 0.2395, 0.7897], ["O", 0.8676, 0.7734, 0.857], ["In", 0.4252, 0.6542, 0.8543], ["In", 0.1101, 0.0067, 0.9197], ["O", 0.8816, 0.5623, 0.7238], ["O", 0.0403, 0.7359, 0.5126], ["O", 0.6033, 0.4901, 0.7606], ["Ga", 0.9507, 0.5594, 0.6667], ["Ga", 0.2641, 0.9148, 0.8527], ["In", 0.3909, 0.1757, 0.8772], ["In", 0.2024, 0.3469, 0.8097], ["In", 0.9075, 0.119, 0.5114], ["Ga", 0.5124, 0.8738, 0.9094], ["O", 0.0141, 0.7129, 0.6805], ["O", 0.9788, 0.9765, 0.6497], ["O", 0.9393, 0.1211, 0.8044], ["O", 0.5603, 0.2776, 0.5157], ["Ga", 0.1243, 0.0221, 0.6755], ["O", 0.0494, 0.0333, 0.4653], ["In", 0.6853, 0.9002, 0.7528], ["O", 0.496, 0.1616, 0.8228], ["In", 0.432, 0.5973, 0.6552], ["In", 0.5306, 0.049, 0.6774], ["O", 0.9708, 0.1814, 0.9445]]}, "structure_after_r2scan": {"lattice_angstrom": [[11.229, 0.0, 0.0], [0.0, 11.229, 0.0], [0.0, 0.0, 33.324]], "sites_fractional": [["Ge", 0.9982, 0.9716, 0.4182], ["Ge", 0.2868, 0.2751, 0.4239], ["Ge", 0.9891, 0.4697, 0.4209], ["Ge", 0.2833, 0.778, 0.4218], ["Ge", 0.4914, 0.9877, 0.4185], ["Ge", 0.7834, 0.252, 0.4227], ["Ge", 0.509, 0.4882, 0.4187], ["Ge", 0.7721, 0.7703, 0.4189], ["Ge", 0.3745, 0.1243, 0.3788], ["Ge", 0.3789, 0.6211, 0.3809], ["Ge", 0.8837, 0.1157, 0.378], ["Ge", 0.8748, 0.6142, 0.3807], ["Si", 0.1379, 0.3749, 0.3805], ["Si", 0.1399, 0.8728, 0.3773], ["Si", 0.6381, 0.3655, 0.3803], ["Si", 0.6337, 0.8813, 0.3781], ["Si", 0.2504, 0.0031, 0.3363], ["Si", 0.2506, 0.5022, 0.3378], ["Si", 0.7519, 0.0018, 0.3362], ["Si", 0.749, 0.4962, 0.3377], ["Ge", 0.009, 0.2511, 0.338], ["Ge", 0.0027, 0.7475, 0.3386], ["Ge", 0.5047, 0.2505, 0.3378], ["Ge", 0.5042, 0.752, 0.3383], ["Ge", 0.1264, 0.1236, 0.2948], ["Ge", 0.3736, 0.3764, 0.2948], ["Ge", 0.1264, 0.6236, 0.2948], ["Ge", 0.3736, 0.8764, 0.2948], ["Ge", 0.6264, 0.1236, 0.2948], ["Ge", 0.8736, 0.3764, 0.2948], ["Ge", 0.6264, 0.6236, 0.2948], ["Ge", 0.8736, 0.8764, 0.2948], ["Ge", 0.0014, 0.9986, 0.2518], ["Ge", 0.2486, 0.2514, 0.2518], ["Ge", 0.0014, 0.4986, 0.2518], ["Ge", 0.2486, 0.7514, 0.2518], ["Ge", 0.5014, 0.9986, 0.2518], ["Ge", 0.7486, 0.2514, 0.2518], ["Ge", 0.5014, 0.4986, 0.2518], ["Ge", 0.7486, 0.7514, 0.2518], ["Ge", 0.3736, 0.1236, 0.2097], ["Ge", 0.3736, 0.6236, 0.2097], ["Ge", 0.8736, 0.1236, 0.2097], ["Ge", 0.8736, 0.6236, 0.2097], ["Si", 0.1264, 0.3764, 0.2097], ["Si", 0.1264, 0.8764, 0.2097], ["Si", 0.6264, 0.3764, 0.2097], ["Si", 0.6264, 0.8764, 0.2097], ["Si", 0.2486, 0.9986, 0.1685], ["Si", 0.2486, 0.4986, 0.1685], ["Si", 0.7486, 0.9986, 0.1685], ["Si", 0.7486, 0.4986, 0.1685], ["Ge", 0.0014, 0.2514, 0.1685], ["Ge", 0.0014, 0.7514, 0.1685], ["Ge", 0.5014, 0.2514, 0.1685], ["Ge", 0.5014, 0.7514, 0.1685], ["Ge", 0.1264, 0.1236, 0.1264], ["Ge", 0.3736, 0.3764, 0.1264], ["Ge", 0.1264, 0.6236, 0.1264], ["Ge", 0.3736, 0.8764, 0.1264], ["Ge", 0.6264, 0.1236, 0.1264], ["Ge", 0.8736, 0.3764, 0.1264], ["Ge", 0.6264, 0.6236, 0.1264], ["Ge", 0.8736, 0.8764, 0.1264], ["Ge", 0.9965, 0.0045, 0.0831], ["Ge", 0.2364, 0.2593, 0.0818], ["Ge", 0.9953, 0.501, 0.0805], ["Ge", 0.2497, 0.7485, 0.0836], ["Ge", 0.4968, 0.0057, 0.0844], ["Ge", 0.7426, 0.2533, 0.084], ["Ge", 0.4974, 0.5055, 0.0817], ["Ge", 0.7441, 0.7552, 0.0811], ["Ge", 0.3662, 0.1289, 0.0427], ["Ge", 0.3637, 0.622, 0.0364], ["Ge", 0.8595, 0.1224, 0.0408], ["Ge", 0.8672, 0.6272, 0.0367], ["Si", 0.1137, 0.3788, 0.0343], ["Si", 0.1282, 0.8806, 0.0452], ["Si", 0.6427, 0.3964, 0.0418], ["Si", 0.6159, 0.8857, 0.0411], ["Si", 0.2572, 0.9882, 0.0043], ["Si", 0.2451, 0.4912, 0.9924], ["Si", 0.7379, 0.0009, 0.9983], ["Si", 0.7685, 0.513, 0.9837], ["Ge", 0.9544, 0.2647, 0.9937], ["Ge", 0.0322, 0.7388, 0.0013], ["Ge", 0.4704, 0.3001, 0.0157], ["Ge", 0.4668, 0.7849, 0.0002], ["O", 0.7543, 0.6759, 0.5384], ["O", 0.7239, 0.135, 0.8813], ["O", 0.6944, 0.3033, 0.698], ["Ga", 0.0825, 0.6448, 0.5771], ["O", 0.2141, 0.7511, 0.4695], ["Ga", 0.4524, 0.5908, 0.5588], ["O", 0.942, 0.3141, 0.7519], ["O", 0.5354, 0.0737, 0.4589], ["O", 0.3539, 0.8945, 0.9867], ["Ga", 0.6682, 0.7655, 0.6697], ["In", 0.714, 0.4903, 0.7108], ["O", 0.2913, 0.3223, 0.8653], ["O", 0.2492, 0.5868, 0.8695], ["Ga", 0.6266, 0.6448, 0.5012], ["O", 0.9538, 0.9276, 0.5304], ["Ga", 0.732, 0.1856, 0.7362], ["O", 0.3763, 0.5995, 0.7944], ["O", 0.6013, 0.6216, 0.6878], ["O", 0.4897, 0.7279, 0.5255], ["O", 0.8094, 0.4324, 0.5623], ["O", 0.7416, 0.0881, 0.5405], ["O", 0.6712, 0.1074, 0.9735], ["O", 0.3357, 0.7497, 0.6668], ["In", 0.341, 0.0736, 0.5832], ["O", 0.2345, 0.9919, 0.6366], ["O", 0.7972, 0.4798, 0.6506], ["O", 0.3972, 0.8749, 0.4396], ["O", 0.2651, 0.772, 0.7422], ["In", 0.7472, 0.5953, 0.5945], ["Ga", 0.5773, 0.4281, 0.9193], ["In", 0.3337, 0.3822, 0.713], ["O", 0.0958, 0.3364, 0.6118], ["O", 0.6742, 0.8451, 0.8969], ["In", 0.1842, 0.5802, 0.4981], ["O", 0.4397, 0.2804, 0.7522], ["Ga", 0.0219, 0.4612, 0.7472], ["Ga", 0.6506, 0.1092, 0.8305], ["O", 0.7244, 0.7563, 0.4697], ["O", 0.1849, 0.8275, 0.8949], ["O", 0.5423, 0.865, 0.6765], ["O", 0.5121, 0.7594, 0.9506], ["O", 0.3246, 0.5834, 0.5959], ["In", 0.9527, 0.807, 0.6328], ["O", 0.6144, 0.0669, 0.736], ["O", 0.0492, 0.4407, 0.6876], ["In", 0.3887, 0.3224, 0.5073], ["O", 0.8629, 0.3959, 0.9722], ["O", 0.8088, 0.9072, 0.9716], ["O", 0.5197, 0.2696, 0.9177], ["O", 0.8613, 0.0963, 0.7215], ["O", 0.3211, 0.9537, 0.8005], ["In", 0.6304, 0.0985, 0.5903], ["In", 0.9804, 0.6081, 0.8286], ["O", 0.5235, 0.7789, 0.7516], ["In", 0.8335, 0.7837, 0.9262], ["Ga", 0.1965, 0.8943, 0.7697], ["O", 0.5435, 0.4202, 0.8334], ["In", 0.8902, 0.3118, 0.8134], ["Ga", 0.0416, 0.2959, 0.6607], ["O", 0.7662, 0.1658, 0.4678], ["O", 0.0661, 0.631, 0.7699], ["O", 0.2023, 0.4463, 0.753], ["O", 0.3797, 0.9999, 0.717], ["Ga", 0.7526, 0.3179, 0.6438], ["O", 0.0424, 0.5318, 0.465], ["O", 0.1461, 0.633, 0.9836], ["O", 0.8865, 0.3611, 0.4396], ["O", 0.9161, 0.2988, 0.875], ["Ga", 0.6133, 0.1345, 0.9244], ["O", 0.3535, 0.41, 0.6537], ["Ga", 0.6235, 0.1165, 0.5016], ["Ga", 0.2476, 0.6151, 0.7579], ["O", 0.9014, 0.8536, 0.4382], ["In", 0.9828, 0.368, 0.5609], ["In", 0.9283, 0.7404, 0.7368], ["O", 0.5893, 0.5698, 0.4535], ["O", 0.1815, 0.0549, 0.9701], ["O", 0.4955, 0.0312, 0.9089], ["In", 0.8847, 0.4534, 0.9093], ["In", 0.3829, 0.1039, 0.7709], ["O", 0.8548, 0.8369, 0.7828], ["In", 0.9483, 0.9376, 0.8279], ["O", 0.0459, 0.4288, 0.8116], ["O", 0.7072, 0.0587, 0.6468], ["O", 0.5146, 0.0257, 0.5427], ["Ga", 0.8568, 0.0761, 0.6665], ["O", 0.9556, 0.008, 0.8879], ["In", 0.144, 0.6618, 0.9185], ["In", 0.8768, 0.7757, 0.5082], ["O", 0.3651, 0.3912, 0.9914], ["O", 0.4549, 0.5218, 0.9024], ["O", 0.5803, 0.505, 0.5342], ["In", 0.13, 0.8952, 0.5068], ["Ga", 0.5529, 0.3404, 0.7874], ["O", 0.2098, 0.1912, 0.7776], ["Ga", 0.6769, 0.5149, 0.8375], ["Ga", 0.7089, 0.8046, 0.845], ["Ga", 0.275, 0.8322, 0.6242], ["O", 0.8202, 0.6049, 0.9477], ["O", 0.9529, 0.6086, 0.6099], ["O", 0.6559, 0.2886, 0.601], ["O", 0.3434, 0.5043, 0.5186], ["Ga", 0.6601, 0.3689, 0.5506], ["O", 0.381, 0.5653, 0.7184], ["O", 0.1146, 0.1828, 0.6913], ["O", 0.1067, 0.9739, 0.7311], ["O", 0.2184, 0.475, 0.9431], ["O", 0.6347, 0.478, 0.9684], ["O", 0.7713, 0.761, 0.6265], ["O", 0.4082, 0.3785, 0.441], ["Ga", 0.3056, 0.4553, 0.8974], ["O", 0.2429, 0.0513, 0.878], ["O", 0.3994, 0.8742, 0.5929], ["O", 0.1205, 0.4985, 0.555], ["O", 0.5594, 0.5995, 0.6054], ["O", 0.7105, 0.4584, 0.8887], ["O", 0.3286, 0.257, 0.5646], ["O", 0.2572, 0.2382, 0.4735], ["O", 0.8928, 0.2314, 0.6467], ["In", 0.2631, 0.4037, 0.5963], ["O", 0.4745, 0.1167, 0.625], ["Ga", 0.5, 0.6165, 0.7554], ["Ga", 0.8897, 0.1545, 0.8987], ["O", 0.1155, 0.863, 0.8168], ["Ga", 0.433, 0.8784, 0.5388], ["O", 0.0135, 0.2187, 0.5325], ["O", 0.6175, 0.6703, 0.8329], ["O", 0.127, 0.7787, 0.6053], ["Ga", 0.4053, 0.8306, 0.7116], ["O", 0.2828, 0.9581, 0.5316], ["O", 0.775, 0.8173, 0.7081], ["In", 0.0343, 0.1446, 0.752], ["O", 0.0048, 0.5749, 0.8885], ["O", 0.676, 0.9508, 0.8167], ["O", 0.8259, 0.4988, 0.8162], ["O", 0.0131, 0.793, 0.9494], ["O", 0.4172, 0.8234, 0.8667], ["O", 0.7009, 0.2379, 0.7907], ["O", 0.8701, 0.7705, 0.8589], ["In", 0.4268, 0.6429, 0.8527], ["In", 0.1113, 0.9773, 0.9211], ["O", 0.881, 0.5541, 0.7262], ["O", 0.0566, 0.714, 0.5264], ["O", 0.6026, 0.4858, 0.7601], ["Ga", 0.9498, 0.5557, 0.6659], ["Ga", 0.2686, 0.9034, 0.8527], ["In", 0.3873, 0.1646, 0.8794], ["In", 0.2068, 0.3456, 0.8106], ["In", 0.907, 0.0988, 0.5081], ["Ga", 0.5133, 0.8667, 0.91], ["O", 0.0053, 0.7066, 0.6819], ["O", 0.9819, 0.9792, 0.6534], ["O", 0.9391, 0.1169, 0.8065], ["O", 0.5699, 0.2682, 0.5184], ["Ga", 0.1324, 0.0232, 0.6771], ["O", 0.0513, 0.0243, 0.465], ["In", 0.6805, 0.8947, 0.7547], ["O", 0.4924, 0.1554, 0.8244], ["In", 0.432, 0.5917, 0.6523], ["In", 0.5296, 0.0473, 0.6781], ["O", 0.9592, 0.1848, 0.9478]]}, "definitions": "The barrier for holes is the channel's valence edge less the insulator's, and that for electrons is the insulator's conduction edge less the channel's. By our own rule, the glass's valence edge passes over one filled level for every 20 anions, which in oxides usually puts it 0.2 to 0.7 eV under the highest, and with nitrogen can put it further. Its conduction edge passes over up to as many empty levels that are spread over fewer than ten atoms.", "notes_on_the_results": {"why_null": "Most of this design's stacks have no gap, so charge can cross their interfaces and pin the line-up. The mean barriers are left null, as are those of each stack with no gap."}, "run_times": ["r²SCAN and HSE06 on the channel's crystal in our DFT code (8 atoms): 227 s on 16 vCPUs (AMD EPYC).", "melt, quench and vibrations of the glass with PET-MAD, 6 runs (120 atoms): 2,327 to 3,367 s each on 4 vCPUs (AMD EPYC).", "r²SCAN relaxation of the glass in our DFT code, 6 runs (120 atoms): 232 to 1,152 s each on 16 vCPUs (Intel Xeon).", "levels of the glass in our DFT code, once with HSE06 and twice with dielectric-dependent PBE0, 6 runs (120 atoms): 432 to 742 s each on 16 vCPUs (AMD EPYC, Intel Xeon).", "melt and quench of the insulator on the channel with PET-MAD, 10 runs (249 atoms): 565 to 1,381 s each on 16 vCPUs (AMD EPYC, Intel Xeon).", "r²SCAN relaxation of the stack in our DFT code, 10 runs (249 atoms): 275 to 1,226 s each on 16 vCPUs (AMD EPYC, Intel Xeon)."]}